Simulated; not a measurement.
{"formula": "AgGa5Te8", "space_group": "P-42m", "property": "electric field gradients and quadrupole couplings", "method": {"name": "r²SCAN+rVV10", "program": "dft", "known_error": "In our tests on 74 crystals, 83 quadrupole couplings of various elements lay typically 10% from the measured ones, and within 25% four times in five, though small ones can be far off."}, "notes": ["The gradients are for atoms at rest. Vzz is the tensor's principal value of largest size. A coupling is the size of eQVzz/h, for the isotope's tabulated quadrupole moment Q (Stone, IAEA, INDC(NDS)-0833, 2021). A site's number counts its element's sites in the structure's order.", "Spin–orbit coupling is left out, which can move the gradients at and beside Te. In our tests it moved some heavy elements' by next to nothing, and Bi's in Bi₂Se₃ by over half.", "The remaining notes are on the crystal's structure and ground state.", "r²SCAN+rVV10 puts Cu's and Ag's filled d levels too high, so such a compound's gap is typically 0.6 to 1.1 eV too narrow, and can close.", "With spin–orbit coupling a gap in r²SCAN+rVV10 is usually too narrow, so it needn't be nearer the real one than the gap without."], "caution": "The crystal's structure or ground state is in some doubt; see the notes after the results.", "structure": {"cell": {"a": 5.921, "c": 12.251}, "sites": [["Ag", "1a", 0, 0, 0], ["Ga", "1b", 0.5, 0.5, 0.5], ["Ga", "4m", 0, 0.5, 0.2512], ["Te", "4n", 0.2301, 0.2301, 0.3877], ["Te", "4n", 0.2716, 0.2716, 0.8742]], "relaxed_in": "r²SCAN+rVV10", "starting_structure": "a calculated one, made by putting other elements into a structure from the Materials Project or the Crystallography Open Database and relaxing it with the learned potential PET-OMat"}, "values": {"sites": {"Ag": {"Vzz_1e21_V_per_m2": -2.19, "asymmetry": 0.0}, "Ga1": {"Vzz_1e21_V_per_m2": 0.23, "asymmetry": 0.0, "Vzz_axis": "along c", "isotope": "69Ga", "quadrupole_coupling_size_MHz": 0.971, "highest_NQR_line_MHz": 0.485}, "Ga2": {"Vzz_1e21_V_per_m2": -3.61, "asymmetry": 0.71, "Vzz_axis": "at right angles to c", "isotope": "69Ga", "quadrupole_coupling_size_MHz": 14.9, "highest_NQR_line_MHz": 8.06}, "Te1": {"Vzz_1e21_V_per_m2": -27.7, "asymmetry": 0.32}, "Te2": {"Vzz_1e21_V_per_m2": -43.2, "asymmetry": 0.5}}}, "ground_state": {"method": "r²SCAN+rVV10", "program": "dft", "energy_above_hull_meV_per_atom": 6, "magnetic_order": "none"}, "notes_on_the_results": {"notes": ["By Löwdin's projections, Ga1's p orbital along the axis of Vzz holds 0.63 electrons, and the two across it 0.63 each on average; Ga2's p orbital along the axis of Vzz holds 0.66 electrons, and the two across it 0.62 each on average. These counts move charge from anions to cations, so they compare only between sites with like neighbours, and to about 0.03 electron. In our tests an imbalance of under 0.2 electron followed the gradient poorly.", "The remaining notes are on the crystal's structure and ground state.", "Another structure of this formula, one built by analogy with a form of AgIn₅Te₈, in space group C2, lies 6 meV per atom below the crystal."]}, "run_times": {"this_property": ["r²SCAN+rVV10 single point with electric field gradients (14 atoms, 100 k-points): 34 s on 4 vCPUs (AMD EPYC).", "r²SCAN+rVV10 single point (14 atoms, 100 k-points): 53 s on 4 vCPUs (AMD EPYC).", "Together these used 5.8 vCPU-minutes."]}}